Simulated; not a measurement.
{"formula": "Na4Sc3PaTe8", "space_group": "R-3m", "property": "band gap", "method": {"name": "HSE06, without phonons or spin–orbit coupling", "program": "dft", "known_error": "In our tests HSE06 left no gap in two magnets that are measured to have one of about 1 eV or more."}, "notes": ["The calculation keeps the crystal's symmetry, so it could miss a gap that needs orbitals or charges to order, or atoms to pair.", "The remaining notes are on the crystal's structure and ground state.", "Few compounds of Pa have been made, so a missing competing phase is likelier than usual.", "A partly filled 5f shell has several states in r²SCAN, and a calculation can end in one that is up to 0.1 eV per atom above the lowest, with another gap and another ranking of the magnetic orders. In our tests, r²SCAN's volumes for metals with moments on uranium, plutonium or americium ran from 6% too small to 15% too large.", "The ground state's moments on protactinium are the spins alone, without the orbital moments that spin–orbit coupling brings. The real moments on protactinium, and their order, may be quite different, and in many such metals they vanish.", "r²SCAN+rVV10 can give a metal moments that are too large, or that the real one lacks, and can choose the wrong order."], "caution": "The crystal's structure or ground state is in some doubt; see the notes after the results.", "values": {"band_gap_eV": 0.0}, "structure": {"cell": {"a": 8.532, "c": 22.346}, "sites": [["Na", "3a", 0, 0, 0], ["Na", "9e", 0.5, 0, 0], ["Sc", "9d", 0.5, 0, 0.5], ["Pa", "3b", 0, 0, 0.5], ["Te", "6c", 0, 0, 0.2405], ["Te", "18h", 0.1605, 0.8395, 0.0896]], "relaxed_in": "r²SCAN+rVV10", "starting_structure": "a calculated one from the Alexandria database"}, "ground_state": {"method": "r²SCAN+rVV10", "program": "dft", "energy_above_hull_meV_per_atom": 20, "band_gap_eV": 0.0, "band_gap_with_spin_orbit_eV": 0.0, "magnetic_order": "ferrimagnetic", "kind_of_order_is_decided_in_this_method": false}, "notes_on_the_results": {"notes": ["Neither spin has a gap at the Fermi level in HSE06.", "The remaining notes are on the crystal's structure and ground state.", "The magnetic order is undecided, since the lowest states are too close to rank with confidence.", "In its magnetic order, a distortion strains the crystal by up to 0.3% and shifts atoms by up to 0.02 Å, which is averaged out in the structure that is given.", "The ground state's Fermi level lies about 0.5 eV above a gap of about 0.9 eV, with 4 electrons between them for every 32 atoms. DFT can miss strong correlation in the 5f bands of protactinium, so the real states at the Fermi level may be quite different.", "Spin–orbit coupling takes the ground state's density of states at the Fermi level from 0.36 to 0.52 per eV per atom. So large a change may come from a sharp peak, and is then unreliable."]}, "run_times": {"this_property": ["HSE06 single point with band energies, 2 runs (32 atoms, 8 k-points, bands at 9 k-points, spin-polarised): 28 to 90 min each on 32 vCPUs (Intel Xeon).", "PBEsol+U single point, with its SCF unconverged, 2 runs (32 atoms, 4 k-points, spin-polarised): 4.3 to 11 min each on 4 vCPUs (Intel Xeon).", "PBEsol+U single point (32 atoms, 4 k-points, spin-polarised): 17 min on 16 vCPUs (Intel Xeon).", "PBEsol+U single point, 2 runs (32 atoms, 4 k-points, spin-polarised): 1.7 to 2.7 min each on 4 vCPUs (Intel Xeon).", "PBEsol+U search for the lowest filling of the orbitals (32 atoms, 4 k-points, spin-polarised, light settings): 3.4 min on 16 vCPUs (Intel Xeon).", "Together these used 70 vCPU-hours."]}}